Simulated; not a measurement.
{"film": "amorphous HfSiO₄", "guest": "Ir", "method": "Plane-wave PAW DFT in our DFT code, at Γ, in fixed periodic cells with one added atom of the guest. Many starts were proposed by a learned potential, and r²SCAN found every structure here, with a cutoff of 330 eV, coarse grids and a held total spin. Energies are single points at those structures, with a free spin and the program's search for lower electronic states, in r²SCAN, r²SCAN+rVV10 and PBEsol at 570 eV, and in HSE06 and DD-PBE0 at 510 eV. (The cutoffs are smooth, and the program's warnings quote their upper ends, 10% higher.) Another method may prefer another site, spin or path than r²SCAN's. DD-PBE0 is PBE0 with 1/ε∞ of exact exchange, here 0.33. A full shell with a wide gap was tested for a magnetic state only in r²SCAN. There is no spin–orbit coupling, and no thermal or zero-point term. A cell's highest filled and lowest empty Kohn–Sham levels are given where they lie at the guest, shifted for its images, which can put them outside the gap.", "cells": "The film is modelled by 6 periodic cells, with no surface, which were chosen from 8 for a low energy, a wide gap and few dangling bonds. First the learned potential PET-MAD-S 1.6 quenched them from the melt at a median rate of about 70 K/ps, with springs to keep hot anions from pairing. r²SCAN, in an earlier build of our DFT code, then aged each by keeping whichever of over 100 local disturbances lowered it, and r²SCAN+rVV10 relaxed it to zero stress. This record uses 3 of them.", "check_against_measurements": "We found no measured energy of solution or charge level to check these against. Ten ions' bonds in silica, two silicate glasses and As₂Se₃ were a mean of 3.7% from those in X-ray absorption, and mostly too long, which missed our mark of 3%. The measured ions have compensating charges nearby, which these lack, and six are in a glass of another composition.", "known_errors": "Cells scatter by a median 0.14 eV, and in 10 trials another seed's first search moved the stablest energy by a mean of 0.15 eV (each about 6% of a typical one), and at worst by 0.65 eV. In cells four times as large, 9 energies at charge +1 moved by a mean of 0.02 eV (about 1%), 16 at +2 by 0.10 eV (2%), and 10 at higher charges by 0.25 eV (5%), and at worst by 0.53 eV. About a tenth of charged sites have a potential that is centred away from the guest, and can be further off. VASP's r²SCAN, at the same structures, differed from 21 energies of solution by a mean of 0.04 eV (1.5%). A search twice as hard found a site over 0.1 eV lower for 16 of 81 charges, and ended that much higher for 3. Real films have rarer and deeper sites, and other defects, than a few small cells do, and their density may differ.", "film_alone": {"atoms_in_a_cell": {"Hf": 18, "O": 72, "Si": 18}, "density_g_per_cm3": 5.52, "r²SCAN_permittivity_at_Γ_as_a_median_of_three_cells": {"static": 8.7, "optical": 3.03}, "gap_at_Γ_eV": {"r²SCAN": 4.81, "r²SCAN+rVV10": 4.77, "PBEsol": 4.25, "HSE06": 5.96, "DD-PBE0": 7.52}}, "definitions": "An energy of solution is that of moving one atom from its own crystal (fcc Ir, relaxed in each semilocal method on a dense mesh), or from the vacuum, to the lowest site found in a cell. Any electrons go to or from the middle of that method's gap. A real contact sets another Fermi level, and each eV higher adds the charge × 1 eV, so a negative energy needn't mean that the metal dissolves. A charge is the whole cell's, and needn't be the guest's oxidation state. Its images are corrected by Kumagai and Oba's scheme. Charges from −1 to +3 were tried. A learned potential relaxed over 100 starts in a cell, in its voids and its bonds, and at each charge r²SCAN relaxed the lowest few and some others. In cell 1 r²SCAN also started from low sites found there for Hf, Mg and Ga. In cell 2 r²SCAN also started from low sites found there for Au and Ge. In cell 3 r²SCAN also started from low sites found there for Mg, Sb and Ta. The guest replaces no atom, so a slow reaction with the film could end lower. A charge has values only if r²SCAN leaves no loose electron, hole or spin in the film in at least half of the cells, though the film's own bonds may take up or give a pair of electrons. A level under 0 or over the gap lies in a band. Two of the film's atoms count as bonded up to 0.33 Å over their covalent radii's sum, unless both are Si, Ge, B or P and they share two or more N, O or C neighbours. A bond is listed as broken or made only if their distance also changes by over 0.5 Å, and a metal's contacts with metals, Si or Ge aren't listed.", "stablest_charge_at_mid-gap": {"r²SCAN": "+1", "r²SCAN+rVV10": "+1", "PBEsol": "+1", "HSE06": "+1", "DD-PBE0": "+1"}, "its_mean_energy_of_solution_eV": {"from_its_crystal": {"r²SCAN": 3.41, "r²SCAN+rVV10": 3.36, "PBEsol": 3.5}, "from_the_free_atom": {"r²SCAN": -3.69, "r²SCAN+rVV10": -4.21, "PBEsol": -4.87, "HSE06": -3.41, "DD-PBE0": -3.39}}, "references'_moments_μB": {"the_free_atom": 3.0}, "mean_charge_levels_over_the_valence_edge_eV": {"r²SCAN": {"+3/+2": 1.23, "+2/+1": 1.71, "+1/0": 2.62, "0/−1": 2.67}, "r²SCAN+rVV10": {"+3/+2": 1.24, "+2/+1": 1.68, "+1/0": 2.61, "0/−1": 2.67}, "PBEsol": {"+3/+1": 1.14, "+1/−1": 2.4}, "HSE06": {"+3/+2": 2.08, "+2/+1": 2.46, "+1/−1": 3.55}, "DD-PBE0": {"+3/+2": 2.97, "+2/+1": 3.35, "+1/−1": 4.51}}, "methods_agree_on": {"the_stablest_charge": true, "the_sign_from_its_crystal": true, "the_sign_from_the_free_atom": true}, "by_charge": {"−1": {"mean_from_its_crystal_eV": {"r²SCAN": 3.89, "r²SCAN+rVV10": 3.87, "PBEsol": 4.06}, "mean_from_the_free_atom_eV": {"r²SCAN": -3.21, "r²SCAN+rVV10": -3.71, "PBEsol": -4.31, "HSE06": -2.27, "DD-PBE0": -1.9}, "r²SCAN_lowest_sites": {"cell 1": {"from_its_crystal_eV": 3.92, "charge_correction_in_that_eV": 0.1, "film's_bonds_changed": {"broken": {"Hf–O": 3, "Si–O": 1}, "made": {"Hf–O": 4}}, "neighbours_Å": "O 2.07, O 2.12, Hf 2.54, Hf 2.63", "guest's_Bader_charge_e": -0.33, "cell's_moment_μB": 0, "highest_filled_level": {"over_the_film's_valence_edge_eV": 2.06, "share_on_the_guest": 0.68}, "atoms_within_3.6_Å_of_the_guest_xyz": "O 1.93 0.55 -0.52; O -2.08 -0.43 0.08; Hf -0.38 1.76 1.79; Hf 0.54 -2.07 1.53; O 0.94 -2.54 -0.44; O -1.92 2.23 0.34; Si -2.79 1.03 -0.37; Hf 2.66 0.28 1.34; O -0.78 -1.72 -2.33; O 1.23 0.55 2.78; Si 0.73 -2.26 -1.99; Si 2.25 0.33 -2.12; O -1.15 -1.32 2.70; O 1.16 2.78 1.29; O 1.76 -1.13 -2.55; O 2.72 -1.69 1.54; O -1.19 -3.22 1.01"}, "cell 2": {"from_its_crystal_eV": 3.74, "charge_correction_in_that_eV": 0.16, "film's_bonds_changed": {"broken": {"Hf–O": 1}}, "neighbours_Å": "O 1.97, O 2.09, Hf 2.53, Hf 2.58, Hf 2.89", "guest's_Bader_charge_e": -0.23, "cell's_moment_μB": 0, "highest_filled_level": {"over_the_film's_valence_edge_eV": 2.61, "share_on_the_guest": 0.71}, "atoms_within_3.6_Å_of_the_guest_xyz": "O 0.54 0.57 -1.81; O -0.96 -0.51 1.78; Hf -2.27 -1.08 0.28; Hf -1.36 1.63 -1.46; O 2.03 1.83 0.62; Hf 0.24 2.71 0.98; O -2.95 0.61 -0.62; O -1.83 2.44 0.51; Si -0.83 0.54 3.01; O 3.09 -1.05 -0.29; O -1.61 -2.94 0.00; O -0.05 1.91 2.78; O -0.05 3.25 -0.96; O 0.80 -3.27 -0.93"}, "cell 3": {"from_its_crystal_eV": 4.02, "charge_correction_in_that_eV": 0.14, "film's_bonds_changed": {"broken": {"Hf–O": 1}}, "neighbours_Å": "O 2.02, O 2.07", "guest's_Bader_charge_e": -0.38, "cell's_moment_μB": 0, "highest_filled_level": {"over_the_film's_valence_edge_eV": 2.42, "share_on_the_guest": 0.73}, "atoms_within_3.6_Å_of_the_guest_xyz": "O -1.65 -1.09 -0.41; O 1.88 0.86 -0.11; Hf 0.74 2.49 -0.78; Hf -2.14 0.78 -1.52; Hf -0.69 -2.02 -2.04; O -0.67 -0.11 -2.94; Hf -2.70 -0.49 1.27; O 0.00 -3.05 -0.19; Si 3.08 -0.17 0.37; O 2.61 -1.68 0.32; O 1.36 -1.97 -2.19; O -0.90 2.46 -1.94; O -3.31 0.89 0.07; O 0.58 -1.05 3.29"}}}, "0": {"mean_from_its_crystal_eV": {"r²SCAN": 3.63, "r²SCAN+rVV10": 3.58, "PBEsol": 3.98}, "mean_from_the_free_atom_eV": {"r²SCAN": -3.48, "r²SCAN+rVV10": -3.99, "PBEsol": -4.4, "HSE06": -2.81, "DD-PBE0": -2.65}, "r²SCAN_lowest_sites": {"cell 1": {"from_its_crystal_eV": 3.69, "film's_bonds_changed": {"broken": {"Hf–O": 2, "Si–O": 1}, "made": {"Hf–O": 3}}, "neighbours_Å": "O 2.09, O 2.12, O 2.27, Hf 2.71, Hf 2.76", "guest's_Bader_charge_e": 0.06, "cell's_moment_μB": 1.0, "guest's_Hirshfeld_moment_μB": 0.71, "highest_filled_level": {"over_the_film's_valence_edge_eV": 1.35, "share_on_the_guest": 0.55}, "lowest_empty_level": {"over_the_film's_valence_edge_eV": 3.25, "share_on_the_guest": 0.61}, "atoms_within_3.6_Å_of_the_guest_xyz": "O 1.97 0.59 -0.38; O -2.06 -0.48 0.13; O 0.83 -2.10 -0.29; Hf -0.38 1.73 2.04; Hf 0.59 -1.99 1.82; O -1.82 2.14 0.52; Si 0.72 -2.09 -1.91; O -0.78 -1.61 -2.33; Si -2.76 1.01 -0.24; Si 2.31 0.42 -1.99; O 1.18 0.38 2.83; Hf 2.73 0.32 1.46; O 1.78 -1.00 -2.49; O -1.13 -1.19 2.84; O 1.17 2.73 1.53; O -1.10 -3.17 1.25; O -2.82 1.19 -1.87"}, "cell 2": {"from_its_crystal_eV": 3.45, "film's_bonds_changed": "none", "neighbours_Å": "O 1.93, O 2.00, Hf 3.11", "guest's_Bader_charge_e": 0.14, "cell's_moment_μB": 1.0, "guest's_Hirshfeld_moment_μB": 0.83, "highest_filled_level": {"over_the_film's_valence_edge_eV": 1.73, "share_on_the_guest": 0.68}, "lowest_empty_level": {"over_the_film's_valence_edge_eV": 2.89, "share_on_the_guest": 0.72}, "atoms_within_3.6_Å_of_the_guest_xyz": "O 0.50 0.66 -1.75; O -1.00 -0.30 1.70; Hf -2.39 -1.07 0.33; Hf -1.41 1.77 -1.45; O 2.04 2.01 0.64; O -2.91 0.65 -0.59; Hf 0.29 2.93 1.01; O -1.78 2.49 0.55; Si -0.81 0.68 3.01; O 3.09 -0.92 -0.25; O -1.62 -2.85 0.00; O 0.81 -3.16 -0.89; O 0.00 2.02 2.76; O -0.04 3.33 -0.94"}, "cell 3": {"from_its_crystal_eV": 3.75, "film's_bonds_changed": "none", "neighbours_Å": "O 2.03, O 2.04, O 2.60", "guest's_Bader_charge_e": 0.05, "cell's_moment_μB": 1.0, "guest's_Hirshfeld_moment_μB": 0.89, "highest_filled_level": {"over_the_film's_valence_edge_eV": 1.63, "share_on_the_guest": 0.69}, "lowest_empty_level": {"over_the_film's_valence_edge_eV": 3.12, "share_on_the_guest": 0.77}, "atoms_within_3.6_Å_of_the_guest_xyz": "O -1.69 -1.09 -0.24; O 1.82 0.91 -0.09; O -0.71 -0.21 -2.49; Hf 0.68 2.54 -0.94; Hf -2.43 0.68 -1.35; Hf -0.82 -2.26 -1.75; O 2.43 -1.67 0.48; Si 2.95 -0.17 0.51; O 1.21 -2.14 -1.96; O -1.25 2.33 -1.75; O -0.12 -3.19 0.10; Hf -2.76 -0.64 1.50; O -3.37 0.80 0.37"}}}, "+1": {"mean_from_its_crystal_eV": {"r²SCAN": 3.41, "r²SCAN+rVV10": 3.36, "PBEsol": 3.5}, "mean_from_the_free_atom_eV": {"r²SCAN": -3.69, "r²SCAN+rVV10": -4.21, "PBEsol": -4.87, "HSE06": -3.41, "DD-PBE0": -3.39}, "r²SCAN_lowest_sites": {"cell 1": {"from_its_crystal_eV": 3.11, "charge_correction_in_that_eV": 0.11, "film's_bonds_changed": {"broken": {"Hf–O": 4, "Si–O": 1}, "made": {"Hf–O": 3}}, "neighbours_Å": "O 2.00, O 2.08, O 2.09, O 2.11", "guest's_Bader_charge_e": 0.49, "cell's_moment_μB": 0, "highest_filled_level": {"over_the_film's_valence_edge_eV": 1.32, "share_on_the_guest": 0.7}, "atoms_within_3.6_Å_of_the_guest_xyz": "O 0.40 0.00 1.96; O -0.14 -0.17 -2.07; O -2.01 -0.43 0.42; O 2.09 -0.07 -0.28; Hf 1.74 -1.44 1.36; O -0.79 -2.50 -0.92; Hf -0.15 1.96 1.96; Hf -2.04 -0.98 -1.62; Hf 1.58 -1.57 -2.20; O 1.57 2.42 -1.34; O -2.09 1.81 1.70; Si -2.98 0.52 1.35; O 1.87 -2.68 -0.50; O 0.49 -3.06 1.53; Hf 0.48 1.50 -3.09; O -2.79 1.11 -1.88"}, "cell 2": {"from_its_crystal_eV": 3.55, "charge_correction_in_that_eV": 0.12, "film's_bonds_changed": {"broken": {"Hf–O": 1}, "made": {"Hf–O": 1}}, "neighbours_Å": "O 1.97, O 2.00, O 2.08, O 2.17, Hf 2.61, Hf 2.65", "guest's_Bader_charge_e": 0.62, "cell's_moment_μB": 0, "highest_filled_level": {"over_the_film's_valence_edge_eV": 1.59, "share_on_the_guest": 0.69}, "atoms_within_3.6_Å_of_the_guest_xyz": "O 0.44 0.43 -1.87; O -1.78 -0.49 -0.76; O -1.02 -0.66 1.70; O 1.66 1.28 0.55; Hf -0.07 2.46 0.89; Hf -1.52 1.42 -1.64; O -2.17 2.04 0.33; Hf -2.48 -1.69 0.63; Si -0.94 0.35 2.98; O -0.29 3.02 -1.06; O 2.94 -1.33 -0.43; O -0.23 1.75 2.74; Hf 3.25 0.77 -0.39"}, "cell 3": {"from_its_crystal_eV": 3.58, "charge_correction_in_that_eV": 0.15, "film's_bonds_changed": {"broken": {"Hf–O": 1}}, "neighbours_Å": "O 2.04, O 2.08, O 2.08, O 2.09, Hf 3.34", "guest's_Bader_charge_e": 0.52, "cell's_moment_μB": 0, "highest_filled_level": {"over_the_film's_valence_edge_eV": 1.6, "share_on_the_guest": 0.77}, "atoms_within_3.6_Å_of_the_guest_xyz": "O -0.37 -0.95 -1.77; O -1.51 -0.82 1.16; O 0.16 0.90 1.87; O 1.69 0.59 -1.08; Si -1.38 0.42 2.21; Hf -1.97 -1.75 -0.67; Hf 1.66 -1.35 -2.10; O -1.89 1.28 -2.08; Hf -2.93 1.58 -0.31; Si 2.31 2.08 -1.31; O -2.39 1.62 1.82; O -3.51 -0.34 -0.72"}}}, "+2": {"mean_from_its_crystal_eV": {"r²SCAN": 4.11, "r²SCAN+rVV10": 4.07, "PBEsol": 4.52}, "mean_from_the_free_atom_eV": {"r²SCAN": -2.99, "r²SCAN+rVV10": -3.5, "PBEsol": -3.85, "HSE06": -2.89, "DD-PBE0": -2.98}, "r²SCAN_lowest_sites": {"cell 1": {"from_its_crystal_eV": 3.83, "charge_correction_in_that_eV": 0.63, "film's_bonds_changed": {"broken": {"Hf–O": 4, "Si–O": 2}, "made": {"Hf–O": 4}}, "neighbours_Å": "O 1.94, O 1.94, O 2.12, O 2.14, Si 2.29", "guest's_Bader_charge_e": 0.83, "cell's_moment_μB": 1.0, "guest's_Hirshfeld_moment_μB": 0.69, "highest_filled_level": {"over_the_film's_valence_edge_eV": 0.45, "share_on_the_guest": 0.57}, "lowest_empty_level": {"over_the_film's_valence_edge_eV": 1.45, "share_on_the_guest": 0.62}, "atoms_within_3.6_Å_of_the_guest_xyz": "O 0.19 1.71 -0.89; O -1.41 0.76 1.10; O 1.38 -1.03 -1.24; O -0.05 -2.08 0.52; Si 1.40 0.04 1.81; O 2.47 -1.17 1.38; O 0.61 -0.35 3.17; Si -1.63 2.23 1.77; O -3.01 -1.16 -0.81; Hf 2.00 -2.68 -0.08; Si -0.16 3.29 -0.61; O 2.29 1.36 2.07; Si 2.60 -0.34 -2.12; Si -1.19 -3.12 1.15; O -0.44 -0.57 -3.46; O -0.96 3.33 0.79"}, "cell 2": {"from_its_crystal_eV": 4.22, "charge_correction_in_that_eV": 0.71, "film's_bonds_changed": {"broken": {"Hf–O": 1}}, "neighbours_Å": "O 2.00, O 2.06, O 2.10, O 2.23", "guest's_Bader_charge_e": 1.02, "cell's_moment_μB": 1.0, "guest's_Hirshfeld_moment_μB": 0.82, "highest_filled_level": {"over_the_film's_valence_edge_eV": 0.67, "share_on_the_guest": 0.68}, "lowest_empty_level": {"over_the_film's_valence_edge_eV": 1.94, "share_on_the_guest": 0.74}, "atoms_within_3.6_Å_of_the_guest_xyz": "O -1.70 -0.75 0.75; O -1.21 1.42 -0.88; O 1.58 0.82 -1.11; O 1.42 -1.33 1.10; O -0.15 0.26 -3.05; Si -1.40 1.17 -2.49; Hf -3.07 0.74 -0.15; Si 2.77 1.59 -0.27; O 3.11 0.69 1.05; Si 0.90 -2.84 1.58; O -1.49 -2.67 -1.55; Si 3.03 -0.87 1.37; O -2.59 0.06 -2.49"}, "cell 3": {"from_its_crystal_eV": 4.29, "charge_correction_in_that_eV": 0.73, "film's_bonds_changed": "none", "neighbours_Å": "O 2.07, O 2.09, O 2.12, O 2.28, O 2.40", "guest's_Bader_charge_e": 1.06, "cell's_moment_μB": 1.0, "guest's_Hirshfeld_moment_μB": 0.81, "highest_filled_level": {"over_the_film's_valence_edge_eV": 1.09, "share_on_the_guest": 0.73}, "lowest_empty_level": {"over_the_film's_valence_edge_eV": 2.82, "share_on_the_guest": 0.71}, "atoms_within_3.6_Å_of_the_guest_xyz": "O -0.33 1.21 -1.65; O -1.59 -1.27 -0.48; O 1.19 1.68 0.50; O 0.42 -1.64 1.52; O 0.82 -1.42 -1.75; Hf 0.13 3.04 -0.70; O -2.96 0.72 0.73; Si -3.07 -0.65 -0.10; Hf -0.80 -2.58 -1.93; Hf 0.28 0.25 -3.34; Si 2.80 1.66 0.88; O 3.21 0.14 1.29; O 2.23 0.57 -2.61; Si 1.59 -2.82 1.53"}}}, "+3": {"mean_from_its_crystal_eV": {"r²SCAN": 5.29, "r²SCAN+rVV10": 5.22, "PBEsol": 5.47}, "mean_from_the_free_atom_eV": {"r²SCAN": -1.81, "r²SCAN+rVV10": -2.35, "PBEsol": -2.9, "HSE06": -1.99, "DD-PBE0": -2.2}, "r²SCAN_lowest_sites": {"cell 1": {"from_its_crystal_eV": 4.72, "charge_correction_in_that_eV": 1.38, "film's_bonds_changed": {"broken": {"Hf–O": 3}, "made": {"Hf–O": 3}}, "neighbours_Å": "O 1.99, O 2.06, O 2.08, O 2.08, O 2.18, O 2.20", "guest's_Bader_charge_e": 1.41, "cell's_moment_μB": 0, "highest_filled_level": {"over_the_film's_valence_edge_eV": 0.06, "share_on_the_guest": 0.59}, "lowest_empty_level": {"over_the_film's_valence_edge_eV": 2.73, "share_on_the_guest": 0.55}, "atoms_within_3.6_Å_of_the_guest_xyz": "O 1.39 -1.21 -0.76; O -0.85 0.50 -1.81; O 0.52 -0.35 1.98; O 1.55 1.25 -0.63; O -1.80 1.13 0.48; O -1.51 -1.28 0.96; Si -1.59 1.77 -1.07; Si -0.29 -1.80 2.03; Si -2.64 -0.05 1.35; Hf 3.11 -0.12 -0.86; O -0.61 3.03 -0.95; Si 1.19 -2.22 -2.19; O 0.78 -2.91 1.51; O 0.10 -3.14 -1.39; O 1.70 2.54 1.62; O 3.19 -0.86 1.17; Hf 2.20 0.57 2.72; Hf 1.28 3.29 -0.41; O 0.78 -1.06 -3.31"}, "cell 2": {"from_its_crystal_eV": 5.73, "charge_correction_in_that_eV": 1.35, "film's_bonds_changed": {"broken": {"Hf–O": 3}, "made": {"Hf–O": 2}}, "neighbours_Å": "O 1.86, O 2.01, O 2.01, O 2.20", "guest's_Bader_charge_e": 1.44, "cell's_moment_μB": 2.0, "guest's_Hirshfeld_moment_μB": 1.39, "highest_filled_level": {"over_the_film's_valence_edge_eV": -0.36, "share_on_the_guest": 0.81}, "lowest_empty_level": {"over_the_film's_valence_edge_eV": 0.66, "share_on_the_guest": 0.63}, "atoms_within_3.6_Å_of_the_guest_xyz": "O -1.53 -0.73 0.77; O -1.21 1.28 -0.96; O 1.50 0.83 -1.05; O 1.37 -1.27 1.17; O -0.27 -0.03 -3.03; Si -1.49 0.98 -2.59; Si 2.71 1.66 -0.23; Hf -3.15 0.90 -0.14; O 3.02 0.77 1.09; O -1.47 -2.48 -1.71; Si 0.89 -2.81 1.67; Si 2.99 -0.79 1.44"}, "cell 3": {"from_its_crystal_eV": 5.42, "charge_correction_in_that_eV": 1.65, "film's_bonds_changed": {"made": {"Hf–O": 1}}, "neighbours_Å": "O 1.99, O 2.05, O 2.05, O 2.09, O 2.20", "guest's_Bader_charge_e": 1.44, "cell's_moment_μB": 0, "highest_filled_level": {"over_the_film's_valence_edge_eV": 0.03, "share_on_the_guest": 0.65}, "lowest_empty_level": {"over_the_film's_valence_edge_eV": 1.78, "share_on_the_guest": 0.6}, "atoms_within_3.6_Å_of_the_guest_xyz": "O 0.74 -1.20 -1.40; O -1.58 -1.22 -0.46; O -0.35 1.26 -1.58; O 1.11 1.68 0.57; O 0.40 -1.56 1.50; O -2.80 0.79 0.79; Si -3.04 -0.59 0.00; Hf 0.12 3.14 -0.65; Hf -0.80 -2.52 -1.95; Hf 0.23 0.34 -3.29; Si 2.73 1.68 0.96; O 3.13 0.17 1.41; O 2.18 0.62 -2.59; Si 1.52 -2.77 1.60"}}}}, "run_times": ["the guest's starting places, by geometry alone, 3 runs: 8 to 10 s each on 4 vCPUs (AMD EPYC).", "relaxations with a learned potential, and not DFT, 30 runs (109 atoms): 6 to 19 s each on one shared H100.", "relaxations at each charge, in r²SCAN at the searches' cutoff, in our DFT code, 3 runs (109 atoms): 2,755 to 11,255 s each on 16 vCPUs (AMD EPYC, Intel Xeon).", "relaxations at each charge, in r²SCAN at the searches' cutoff, in our DFT code, 17 runs (109 atoms): 710 to 3,051 s each on 4 vCPUs (AMD EPYC, AMD EPYC 9755).", "relaxations of the film with the guest taken out, in r²SCAN at the searches' cutoff, in our DFT code, 5 runs (108 atoms): 277 to 642 s each on 4 vCPUs (AMD EPYC 9755).", "single points in r²SCAN, with the search for lower states, in our DFT code, 2 runs (108 atoms): 84 to 212 s each on 8 vCPUs (AMD EPYC 9755).", "single points in r²SCAN, then r²SCAN+rVV10, then PBEsol, with the search for lower states, in our DFT code, 18 runs (108 to 109 atoms): 161 to 1,301 s each on 8 vCPUs (AMD EPYC, AMD EPYC 9755, Intel Xeon).", "single points in HSE06, then DD-PBE0, with the search for lower states, in our DFT code, 3 runs (108 atoms): 18 to 23 s each on one H200.", "single points in HSE06, then DD-PBE0, with the search for lower states, in our DFT code, 15 runs (109 atoms): 38 to 95 s each on one H100.", "the free atom in r²SCAN, in our DFT code (1 atoms): 272 s on 8 vCPUs (AMD EPYC).", "the free atom in r²SCAN+rVV10, in our DFT code (1 atoms): 353 s on 8 vCPUs (AMD EPYC).", "the free atom in PBEsol, in our DFT code (1 atoms): 389 s on 8 vCPUs (AMD EPYC).", "the free atom in HSE06, in our DFT code (1 atoms): 138 s on 8 vCPUs (AMD EPYC).", "the free atom in DD-PBE0, in our DFT code (1 atoms): 137 s on 8 vCPUs (AMD EPYC).", "the guest's own crystal, relaxed in r²SCAN, in our DFT code (1 atoms): 13 s on 8 vCPUs (AMD EPYC).", "the guest's own crystal, relaxed in r²SCAN+rVV10, in our DFT code (1 atoms): 15 s on 8 vCPUs (AMD EPYC).", "the guest's own crystal, relaxed in PBEsol, in our DFT code (1 atoms): 10 s on 8 vCPUs (AMD EPYC)."]}